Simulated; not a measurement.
{"formula": "La3ReO8", "space_group": "Cmcm", "property": "Seebeck coefficient against doping and temperature", "of": {"carriers": "holes"}, "method": {"name": "Boltzmann equation at a constant relaxation time, on HSE06's bands with spin–orbit coupling, as our own script fitted them to its levels and r²SCAN's", "program": "The DFT code and BoltzTraP2 26.3.1", "known_error": "In our only tests with gaps over 1 eV in r²SCAN, on three oxides and TiCoSb, whose gaps reach 2.2 eV, it fell short of all 14 measured coefficients, typically by a third."}, "notes": ["BoltzTraP2 interpolated the bands from 155 k-points that symmetry leaves distinct, and misses further points near the edges by about 1 meV.", "Each mass is that of one parabolic band with as many holes and the same conductivity or Seebeck coefficient.", "The values without an axis are for grains of all orientations side by side.", "While one sign of carrier conducts, the coefficient depends on how the relaxation time changes with energy, and not on its length. The second set of values has scattering in proportion to the density of states, which in doped crystals missed measurements by more, nearly always falling short, and sometimes had the wrong sign.", "Doping only moves the Fermi level in the static crystal's bands, which is crude at 10²¹ per cm³. Phonon drag and polarons are left out, and whether the crystal can be so doped or so heated isn't calculated.", "The remaining notes are on the crystal's structure and ground state.", "The gap in r²SCAN is typically 20 to 30% too narrow, by our tests."], "caution": "Some of these results are doubtful; see the notes after them.", "structure": {"cell": {"a": 8.69, "b": 12.465, "c": 6.23}, "sites": [["La", "4c", 0, 0.1027, 0.25], ["La", "8g", 0.2238, 0.3847, 0.25], ["Re", "4c", 0, 0.6803, 0.25], ["O", "4c", 0, 0.5345, 0.25], ["O", "4c", 0, 0.8365, 0.25], ["O", "8e", 0.1641, 0, 0], ["O", "8f", 0, 0.3042, 0.0472], ["O", "8g", 0.217, 0.6877, 0.25]], "relaxed_in": "r²SCAN", "starting_structure": "a calculated one from the Materials Project"}, "values": {"net_doping_per_cm3": [1e+18, 1e+19, 1e+20, 1e+21], "seebeck_coefficient_microvolt_per_K": {"300 K": [738, 539, 341, 146], "600 K": [796, 597, 399, 201], "900 K": [824, 626, 428, 228]}, "seebeck_coefficient_with_scattering_by_density_of_states_microvolt_per_K": {"300 K": [711, 513, 316, 121], "600 K": [764, 565, 367, 167], "900 K": [795, 596, 398, 198]}, "seebeck_coefficient_by_axis_microvolt_per_K": {"a": {"300 K": [731, 533, 335, 142], "600 K": [794, 595, 397, 200], "900 K": [825, 626, 428, 229]}, "b": {"300 K": [751, 552, 354, 160], "600 K": [811, 612, 414, 216], "900 K": [835, 636, 438, 238]}, "c": {"300 K": [732, 533, 335, 137], "600 K": [781, 583, 384, 185], "900 K": [812, 613, 415, 215]}}, "conductivity_over_relaxation_time_1e18_per_ohm_m_s": {"300 K": [0.0072, 0.072, 0.72, 7.0], "600 K": [0.0059, 0.059, 0.59, 5.6], "900 K": [0.0046, 0.046, 0.45, 4.3]}, "conductivity_over_relaxation_time_by_axis_1e18_per_ohm_m_s": {"a": {"300 K": [0.0065, 0.065, 0.65, 6.1], "600 K": [0.0052, 0.052, 0.51, 4.8], "900 K": [0.004, 0.04, 0.39, 3.7]}, "b": {"300 K": [0.007, 0.07, 0.7, 7.2], "600 K": [0.0065, 0.065, 0.65, 6.3], "900 K": [0.0053, 0.053, 0.53, 5.1]}, "c": {"300 K": [0.0081, 0.081, 0.81, 7.7], "600 K": [0.0061, 0.061, 0.61, 5.6], "900 K": [0.0044, 0.044, 0.44, 4.0]}}, "fermi_level_below_the_valence_band_top_eV": {"300 K": [-0.16, -0.1, -0.04, 0.03], "600 K": [-0.38, -0.26, -0.14, -0.01], "900 K": [-0.61, -0.43, -0.25, -0.06]}, "conductivity_mass_in_electron_masses": {"300 K": [3.9, 3.9, 3.9, 4.0], "600 K": [4.7, 4.7, 4.8, 5.0], "900 K": [6.2, 6.2, 6.2, 6.6]}, "seebeck_mass_in_electron_masses": {"300 K": [6.6, 6.6, 6.6, 5.9], "600 K": [5.2, 5.2, 5.2, 4.8], "900 K": [4.3, 4.3, 4.3, 4.1]}, "highest_power_factor_over_relaxation_time_1e10_W_per_m_K2_s": {"300 K": 15, "600 K": 23, "900 K": 22}, "doping_at_that_power_factor_per_cm3": {"300 K": 8e+20, "600 K": 1e+21, "900 K": 1e+21}, "seebeck_coefficient_at_that_power_factor_microvolt_per_K": {"300 K": 168, "600 K": 201, "900 K": 228}, "gap_of_these_bands_eV": 3.13}, "ground_state": {"method": "r²SCAN", "program": "dft", "energy_above_hull_meV_per_atom": 17, "magnetic_order": "none"}, "notes_on_the_results": {"notes": ["The bands are r²SCAN's, corrected by a fit to HSE06's own levels at 38 k-points. Near the edges the fit misses a point that is left out of it by about 6 meV, on average.", "The bands have a gap of 3.13 eV, against a gap of 2.21 eV in r²SCAN with spin–orbit coupling. HSE06 places f bands only roughly, so these results would be unreliable if the narrow f bands of La lay near a band edge, which this calculation doesn't tell.", "Within 0.3 eV of their top, the valence bands have maxima at Γ (one valley), at Γ (one valley, 0.02 eV lower), at Γ (one valley, 0.09 eV lower) and at Γ (one valley, 0.28 eV lower).", "The highest power factor is sought among the dopings of 10¹⁷ to 10²¹ per cm³ that give the coefficient the carriers' own sign, and leave the Fermi level within 0.5 eV of the gap. At 600 and 900 K it is still rising at one of those limits.", "The remaining notes are on the crystal's structure and ground state.", "The crystal's relaxation began in space group P2_1/m with 24 atoms in the primitive cell, and ended within 0.03 Å of the higher symmetry of space group Cmcm.", "The crystal lies 17 meV per atom above another structure of this formula, one built by analogy with a form of Pr₃ReO₈, in space group P2_1/c."]}, "run_times": {"this_property": ["r²SCAN+SOC single point with band energies, 4 runs (24 atoms, 30 k-points): from 28 s (bands at 39 k-points) to 80 s (bands at 76 k-points) on 16 vCPUs, summing to 3.6 min.", "Gaussian-process model of a hybrid's correction to the bands, 3 runs: 1 to 2 s each on 4 vCPUs (Intel Xeon), summing to 5 s.", "HSE06+SOC single point with band energies, 5 runs (24 atoms, 18 k-points, bands at 6 k-points, light settings): 64 s to 2.3 min each on 32 vCPUs, summing to 8.5 min.", "BoltzTraP2, band interpolation and Boltzmann transport (24 atoms, 22 bands, 155 irreducible k-points): 5 s on 4 vCPUs (Intel Xeon).", "BoltzTraP2, band interpolation and search for valleys (24 atoms, 22 bands, 155 irreducible k-points): 2 s on 4 vCPUs (Intel Xeon).", "Together these used 5.5 vCPU-hours."]}}